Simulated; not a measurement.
{"formula": "P", "space_group": "Cmce", "property": "point defect", "of": {"defect": "interstitial Cu"}, "method": {"name": "r²SCAN+rVV10 supercell at one k-point, searched from several starting structures in PBEsol, corrected for its size, and set against HSE06's band edges, with the energies of the states that are stable or nearly so from a larger supercell of 96 atoms", "program": "VASP 6.6.1, with our DFT code for the band edges and the permittivity, and pydefect 0.10.1 for the correction", "known_error": "This sort of defect wasn't checked systematically, but donors' levels deeper than 0.1 eV were 0.4 eV from measured ones on average, and anion vacancies' 0.6 eV; formation energies were 0.5 eV off for Schottky and Frenkel pairs, nearly all in halides, and a like calculation of neutral oxygen vacancies was 0.8 eV off; those tests had no larger supercell and no host whose gap r²SCAN closes."}, "notes": ["Charges from +3 to −3 were calculated, in a supercell of 48 atoms whose images lie 9.9 Å apart. There, at one mean-value k-point, away from Γ, VASP relaxed 23 defect structures with PBEsol, and then, with r²SCAN+rVV10, the best at each charge that the defect held. A relaxation stops, often at its first step in the second functional, once it is predicted to gain under 4 meV more in the first or 8 meV in the second, and that gain is counted. One that runs out of steps may have up to 50 meV left. The size correction (after Kumagai and Oba) uses a static permittivity of 7.0 to 13.4 by axis, from our DFT code's perturbation theory with r²SCAN. That functional gives this crystal next to no gap, so the permittivity is a rough one, from a coarse k-mesh that avoids the points of high symmetry, and with the response to a field in HSE06.", "Where Cu has a partly filled d or f shell, its levels are less sure, since r²SCAN misplaces such a shell."], "caution": "Some of these results are doubtful; see the notes after them.", "values": {"host_band_gap_eV": 0.4, "stable_charges": [1, 0], "further_charges_may_be_stable": true, "transition_levels": [{"charges": "+1/0", "above_valence_band_eV": 0.38, "below_conduction_band_eV": 0.02, "kind": "shallow donor"}], "formation_energy_with_fermi_level_at_valence_band_top_eV": {"+1": 1.09, "0": 1.47}, "formation_energy_with_fermi_level_in_mid_gap_eV": 1.29, "growth_for_these_energies": {"favours_the_defect": "most", "chemical_potentials_from_elements_at_0_K_eV": {"Cu": -0.76}, "in_equilibrium_with": ["solid CuP₁₀ from the Materials Project"]}}, "structure": {"cell": {"a": 3.302, "b": 10.695, "c": 4.467}, "sites": [["P", "8f", 0, 0.0991, 0.0851]], "relaxed_in": "r²SCAN+rVV10", "starting_structure": "a measured one from the Crystallography Open Database"}, "ground_state": {"method": "r²SCAN+rVV10", "program": "our DFT code", "energy_above_hull_meV_per_atom": 0, "magnetic_order": "none"}, "notes_on_the_results": {"notes": ["Aligned by the mean electrostatic potential, HSE06's valence-band top lies 0.24 eV below r²SCAN+rVV10's, and its conduction-band bottom 0.16 eV above r²SCAN+rVV10's, whose gap is 0.01 eV with the supercell's settings. Since its bands meet or nearly do, r²SCAN+rVV10's edges needn't be the same states as HSE06's, so whatever rests on them is rough. Unless it is said below, a deep level stays put while those edges move, so its depth changes by that edge's shift.", "With r²SCAN+rVV10, VASP also relaxed the states that are stable or nearly so in a larger supercell, of 96 atoms whose images lie 13.3 Å apart, and corrected them likewise. That changed their energies by −0.01 eV at +1. Left free in that cell, the defect and its images dragged whole layers along, by 0.4 Å at a charge of +1, as one defect in a large crystal couldn't. So that change is from a second relaxation, with the mean position of each layer's distant atoms held in its plane, which ended 0.17 eV higher. In a large crystal the layers' shear near the defect might regain part of that. The results include those changes, while the structures and the energy of any state that wasn't run there are the first cell's. Counting from the valence-band top, the first cell alone gave (+1/0) shallow, about 0.02 eV from the conduction-band bottom by a hydrogen-like model.", "The level (+1/0) is shallow: no deeper state of its electron was found by a search that began in PBEsol, and a hydrogen-like model with a calculated band mass of 0.15 free-electron masses binds it by roughly 0.02 eV.", "At a charge of +1, it has 4 P at 2.24 to 2.34 Å.", "From its element at 0 K, whatever else that would form, it costs 0.76 eV less.", "This method gives each carrier all of its band edge's move from r²SCAN to HSE06, or none of it, though a carrier may really take a part. Carriers in a wide orbital are given all of it, which raises the calculated state by 0.3 eV at a charge of −1, and may be too much. So the energy at a charge of −1 turns on that, and isn't settled.", "These numbers aren't settled, and are only for information. With the Fermi level at the valence-band top, the formation energy came out at 2.71 eV at a charge of −1.", "With the Fermi level at the valence-band top, the formation energy is 4.00 eV at a charge of −2 and 4.66 eV at −3. By these runs those charges are never stable, and in a larger cell the defect may not keep them.", "With so narrow a gap in r²SCAN the bands are far from parabolic, so the band mass is rough, and so is a shallow level's depth. Only the nearest neighbours are listed, so longer bonds may be left out.", "The remaining notes are on the crystal's structure and ground state.", "The ground state's bands, in r²SCAN+rVV10, touch or overlap only slightly, and that functional can close a real gap."]}, "run_times": {"this_property": ["Our DFT code, r²SCAN single point, 2 runs (4 atoms): 2 s (144 k-points) and 6 s (2,646 k-points) on 4 vCPUs (AMD EPYC).", "Our DFT code, r²SCAN single point with band energies, 3 runs (4 atoms): from 3 s (576 k-points, bands at 4 k-points) to 6 s (576 k-points, bands at 429 k-points) on 4 vCPUs (AMD EPYC), summing to 12 s.", "Our DFT code, r²SCAN single point with band energies (4 atoms, 576 k-points, bands at 1,475 k-points): 5 s on 16 vCPUs (AMD EPYC).", "Our DFT code, HSE06 single point with band energies, 2 runs (4 atoms, 300 k-points): 18 s (bands at 2 k-points) and 21 s (bands at 4 k-points) on 16 vCPUs (AMD EPYC).", "Our DFT code, r²SCAN DFPT permittivity and Born charges with their ground state, stopped by an error (4 atoms, 135 k-points): 3 s on 16 vCPUs (AMD EPYC).", "Our DFT code, HSE06 DFPT permittivity and Born charges with their ground state (4 atoms, 135 k-points): 2.9 min on 16 vCPUs (AMD EPYC).", "Our DFT code, r²SCAN DFPT Γ-point phonons with their ground state (4 atoms, 135 k-points): 45 s on 4 vCPUs (AMD EPYC).", "pydefect, finite-size charge corrections, 27 runs: 2 to 3 s each on 4 vCPUs (AMD EPYC), summing to 58 s.", "Its runs, timed or not, include those on the perfect crystal, and any on an element, but not those behind its hull of competing phases."]}}